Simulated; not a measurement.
{"formula": "Rb2TaBr4F2", "space_group": "C2/m", "property": "electric field gradients and quadrupole couplings", "method": {"name": "r²SCAN+rVV10", "program": "dft", "known_error": "In our tests on 74 crystals, none a known magnet or with a U, 83 quadrupole couplings lay typically 10% from the measured ones, but small ones can be far off, and in four salts with nearly degenerate d orbitals Fe's Mössbauer splittings were mostly 1.6 to 3 times too large."}, "notes": ["The gradients are for atoms at rest. Vzz is the tensor's principal value of largest size. A coupling is the size of eQVzz/h, for the isotope's tabulated quadrupole moment Q (Stone, IAEA, INDC(NDS)-0833, 2021). A site's number counts its element's sites in the structure's order.", "Spin–orbit coupling is left out, which can move the gradients at and beside Ta. In our tests it moved some heavy elements' by next to nothing, and Bi's in Bi₂Se₃ by over half.", "The gradients are those of the magnetic state, whose order, uneven filling of the orbitals or slight distortion can give a site a gradient or an asymmetry that the structure's symmetry forbids. Where it makes a site's atoms differ, the largest is given. An NQR line leaves out the hyperfine field of that order, which would split it.", "The remaining notes are on the crystal's structure and ground state.", "Without a U, the gap in r²SCAN+rVV10 of a compound with moments on an open d shell can be several times too narrow.", "The magnetic orders were compared without spin–orbit coupling, which is strong on Ta, and can change which is lowest.", "r²SCAN+rVV10 can choose the wrong magnetic order, or give one to a crystal that really has none."], "values": {"sites": {"Rb": {"Vzz_1e21_V_per_m2": -0.71, "asymmetry": 0.57, "isotope": "87Rb", "quadrupole_coupling_size_MHz": 2.3, "highest_NQR_line_MHz": 1.21}, "Ta": {"Vzz_1e21_V_per_m2": -25.0, "asymmetry": 0.06, "isotope": "181Ta", "quadrupole_coupling_size_MHz": 1916, "highest_NQR_line_MHz": 410}, "Br1": {"Vzz_1e21_V_per_m2": 18.5, "asymmetry": 0.32, "Vzz_axis": "along b (towards a neighbouring Ta)", "isotope": "79Br", "quadrupole_coupling_size_MHz": 138, "highest_NQR_line_MHz": 70.3}, "Br2": {"Vzz_1e21_V_per_m2": 18.9, "asymmetry": 0.18, "Vzz_axis": "towards a neighbouring Ta", "isotope": "79Br", "quadrupole_coupling_size_MHz": 141, "highest_NQR_line_MHz": 70.9}, "F": {"Vzz_1e21_V_per_m2": 1.94, "asymmetry": 0.23}}}, "structure": {"cell": {"a": 9.266, "b": 10.496, "c": 6.953, "beta": 130.28}, "sites": [["Rb", "4g", 0, 0.2116, 0], ["Ta", "2c", 0, 0, 0.5], ["Br", "4h", 0, 0.2483, 0.5], ["Br", "4i", 0.2893, 0, 0.9797], ["F", "4i", 0.1558, 0, 0.4098]], "relaxed_in": "r²SCAN+rVV10", "starting_structure": "a calculated one, made by putting other elements into a structure from the Materials Project or the Crystallography Open Database and relaxing it with the learned potential PET-OMat"}, "ground_state": {"method": "r²SCAN+rVV10", "program": "dft", "energy_above_hull_meV_per_atom": 16, "magnetic_order": "antiferromagnetic"}, "notes_on_the_results": {"notes": ["By Löwdin's projections, Br1's p orbital along the axis of Vzz holds 1.70 electrons, and the two across it 1.90 each on average; Br2's p orbital along the axis of Vzz holds 1.70 electrons, and the two across it 1.90 each on average. These counts move charge from anions to cations, so they compare only between sites with like neighbours, and to about 0.03 electron. In our tests an imbalance of under 0.2 electron followed the gradient poorly."]}, "run_times": {"this_property": ["r²SCAN+rVV10 single point with electric field gradients (18 atoms, 72 k-points, spin-polarised): 22 s on 16 vCPUs (AMD EPYC).", "r²SCAN+rVV10 single point (18 atoms, 72 k-points, spin-polarised): 15 s on 16 vCPUs (AMD EPYC).", "Together these used 9.9 vCPU-minutes."]}}